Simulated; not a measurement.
{"formula": "Sc2CoSn2", "space_group": "C2/m", "property": "a calculation that gave no result", "of": {"calculation": "a Mössbauer calculation", "settings": {"element": "Sn"}}, "method": {"name": "a Mössbauer calculation, for the crystal as relaxed in r²SCAN", "program": "dft"}, "notes": ["The remaining notes are on the crystal's structure and ground state.", "r²SCAN puts the magnetic metals Cr, Fe and Co too low in energy beside many of their compounds, so one that has been made can seem unstable, most of all where that element is among its competing phases."], "caution": "The crystal's structure or ground state is in some doubt; see the notes after the results.", "structure": {"cell": {"a": 10.314, "b": 4.241, "c": 10.383, "beta": 115.86}, "sites": [["Sc", "4i", 0.008, 0, 0.1715], ["Sc", "4i", 0.1821, 0, 0.6302], ["Co", "4i", 0.2792, 0, 0.1762], ["Sn", "4i", 0.34, 0, 0.9474], ["Sn", "4i", 0.465, 0, 0.6188]], "relaxed_in": "r²SCAN", "starting_structure": "a calculated one from the Alexandria database"}, "ground_state": {"method": "r²SCAN", "program": "dft", "energy_above_hull_meV_per_atom": 59, "magnetic_order": "antiferromagnetic"}, "notes_on_the_results": {"notes": ["The electrons settled in another state when they were calculated again.", "The remaining notes are on the crystal's structure and ground state.", "Only some starts reach its moments, and DFT often gives such a metal moments that the real one lacks, so this one's may not be real."]}, "run_times": {"this_calculation": ["r²SCAN single point with electric field gradients, 6 runs (20 atoms, spin-polarised): from 86 s (210 k-points) to 5.4 min (480 k-points) on 16 vCPUs (AMD EPYC), summing to 17 min."]}}